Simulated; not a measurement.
{"formula": "SrLa2Ir", "space_group": "R3m", "property": "electric field gradients and quadrupole couplings", "method": {"name": "r²SCAN", "program": "our DFT code", "known_error": "In our tests on 74 crystals, none a known magnet or with a U, 83 quadrupole couplings lay typically 10% from the measured ones, but small ones can be far off, and in four salts with nearly degenerate d orbitals Fe's Mössbauer splittings were mostly 1.6 to 3 times too large."}, "notes": ["The gradients are for atoms at rest. Vzz is the tensor's principal value of largest size. A coupling is the size of eQVzz/h, for the isotope's tabulated quadrupole moment Q (Stone, IAEA, INDC(NDS)-0833, 2021). A site's number counts its element's sites in the structure's order. The gradients are calculated with harder PAW data than usual, which can change the gradients at elements other than Ir by about a tenth.", "Spin–orbit coupling is left out, which can move the gradients at and beside Ir. In our tests it moved some heavy elements' by next to nothing, and Bi's in Bi₂Se₃ by over half.", "The gradient at Ir is less sure than the known error says. In our repeats of gradients over 0.3 × 10²¹ V/m² that passed our other checks, our DFT code's and VASP's sizes differed by over a quarter at 17 of 48 sites of Ni and 12 of 44 of Ir, against 4% of all others.", "The gradients are those of the magnetic state, whose order, uneven filling of the orbitals or slight distortion can give a site a gradient or an asymmetry that the structure's symmetry forbids. Where it makes a site's atoms differ, the largest is given. An NQR line leaves out the hyperfine field of that order, which would split it."], "caution": "Some of these results are doubtful; see the notes after them.", "values": {"sites": {"Sr": {"Vzz_1e21_V_per_m2": 0.44, "asymmetry": 0.0, "isotope": "87Sr", "quadrupole_coupling_size_MHz": 3.25, "highest_NQR_line_MHz": 0.542}, "La1": {"Vzz_1e21_V_per_m2": 2.89, "asymmetry": 0.0, "isotope": "139La", "quadrupole_coupling_size_MHz": 14.4, "highest_NQR_line_MHz": 3.08}, "La2": {"Vzz_1e21_V_per_m2": 2.37, "asymmetry": 0.0, "isotope": "139La", "quadrupole_coupling_size_MHz": 11.8, "highest_NQR_line_MHz": 2.52}}}, "structure": {"cell": {"a": 4.261, "c": 30.544}, "sites": [["Sr", "3a", 0, 0, 0], ["La", "3a", 0, 0, 0.2173], ["La", "3a", 0, 0, 0.4533], ["Ir", "3a", 0, 0, 0.8357]], "relaxed_in": "r²SCAN", "starting_structure": "a calculated one from the Alexandria database"}, "ground_state": {"method": "r²SCAN", "program": "our DFT code", "energy_above_hull_meV_per_atom": 2, "magnetic_order": "ferromagnetic", "kind_of_order_is_decided_in_this_method": false}, "notes_on_the_results": {"notes": ["By Löwdin's projections, Ir's d orbitals hold 8.12 electrons, and dxy + dx²−y² − (dxz + dyz)/2 − dz² is −0.02, with z along the axis of Vzz. These counts move charge from anions to cations, so they compare only between sites with like neighbours, and to about 0.03 electron. A positive imbalance makes Vzz more positive, but uneven p orbitals, which aren't counted, often outweigh it.", "At Sr, La1 and La2, a coarser mesh of k-points may change the gradient by up to a quarter, or by 0.04 × 10²¹ V/m² where it is small.", "The remaining notes are on the crystal's structure and ground state.", "The magnetic order is undecided, since a rougher run with opposed spins, which are slight within the atomic spheres, ended near or below parallel spins and wasn't followed up. DFT often gives a metal weak moments that the real one lacks, so this one's may not be real."]}, "run_times": {"this_property": ["Our DFT code, r²SCAN single point with electric field gradients, 2 runs (4 atoms, spin-polarised, 800 eV cutoff): 5.3 min (2,646 k-points) and 26 min (8,000 k-points) on 16 vCPUs (AMD EPYC).", "Our DFT code, r²SCAN single point (4 atoms, 1,728 k-points, spin-polarised): 88 s on 16 vCPUs (AMD EPYC).", "Together these used 8.8 vCPU-hours."]}}